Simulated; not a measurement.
{"film": "amorphous In–Ga–Zn oxide (In:Ga:Zn = 5:1:6)", "defect": "one added H", "method": "Plane-wave PAW DFT in VASP 6.6.1, with the potentials In_d, Ga_d_GW, Zn, O and H, at 450 eV, in a periodic amorphous cell of about 72 metal atoms, made self-consistent at the one k-point (¼, ¼, ¼). Each run begins with a rough one in PBEsol, which in a charged cell gives a BRMIX warning, as it starts from neutral atoms. Every run is a single point at a structure that r²SCAN relaxed in our DFT code, in a cell that a learned potential had quenched. A defect's structure is a minimum from a search about one site. It needn't be the lowest there, nor its charge the stable one. The cell has one defect for about 100 O, and a uniform background cancels any charge. Its O are matched to the perfect film's by the least movement, which also names any vacant site, and a distance from the defect is from the nearest of that site and its H. r²SCAN and LAK are meta-GGAs, and HSE06 is a screened hybrid. A quadrupole coupling, as NMR sees it, is C_Q = eQV_zz/h, where V_zz is the largest principal value in size of the electric field gradient at the nucleus, with the atoms at rest and no spin. η is that tensor's asymmetry, from 0 to 1, and near 1 the sign of C_Q means little. Q is 2.85783 for ²H, −25.58 for ¹⁷O, 772 for ¹¹⁵In, 107 for ⁷¹Ga and 122 for ⁶⁷Zn, in mb (Pyykkö, Mol. Phys. 116, 1328, 2018), the last good to 8%. The cores are frozen, so their polarisation is left out. The atoms described are any H, any hydroxyl's O, the nearest metal to any H on metal and, where electrons are trapped, the nearby metal or pair of metals whose spheres gain most s electrons in r²SCAN. Beside an H, those must also match the metals that hold the electrons in our DFT code. If that leaves no O or no metal, the most changed one is added, which is that within 4 Å whose 1s level the defect moves most, up or down. In, Ga and Zn count as bonded to O within 2.65, 2.35 and 2.5 Å, and to H within 2.45, 2.2 and 2.25, and H to O within 1.3.", "film's_making": "The film is modelled by 7 cubic, periodic and stoichiometric cells of 162 atoms, with no surface and no hydrogen of their own. A learned potential cooled each from a melt, at 10 K/ps from 1,900 to 700 K, at no pressure. 1 more of this film's cells was dropped for beginning to crystallise. r²SCAN relaxed the cells to zero pressure, though a cube keeps a shear stress of about 1 GPa, and aged them: it put a vacancy (neutral, and +2) or a proton at each O, or a hydride beside each metal atom, relaxed, undid that and relaxed again, and kept any form that was over 0.04 eV lower with no O–O or metal–metal bond. A wider search can still find lower ones. A sputtered or ALD film isn't made so, and its structure may differ.", "known_errors": "Against PySCF's r²SCAN with all electrons in 11 small molecules, the gradients at In, Ga and Zn were on average 10 to 12% too small with the usual potentials, and 2 to 4% with semicore ones, which free the next s and p shells. With either they were about 4% too small at O, and 3% too large at H. In four cells of amorphous InGaZnO₄, semicore potentials raised In's by 10%, Ga's by 9% and Zn's by 4%. No value here is corrected for that. In five defects' cells with the usual potentials, a cutoff of 600 eV or four k-points moved an element's in r²SCAN by under 1% on average. No larger cell was tried, and no second code has repeated a film.", "lab_check": "Against seven measured couplings of Zn, Ga and O in crystalline oxides and hydroxides, r²SCAN's median miss was 20%, which misses our bar of 15%, LAK's 20% and HSE06's 18%. r²SCAN's were 20 to 26% too small at three Ga, 43% at the one Zn, and up to 17% too large at three O. With semicore potentials, which we tried afterwards, its median miss was 18%. We found none at In or H, or in a film.", "series": "Quadrupole couplings: added H atoms in amorphous In–Ga–Zn oxide (In:Ga:Zn = 5:1:6)", "cell": {"name": "cell 4, site 151", "atoms_with_no_defect": "In30 Ga6 Zn36 O90", "side_Å": 12.75, "film's_density_g/cm³": 6.14}, "charge": "+1", "hydrogen_is": "a hydroxyl", "atoms_within_4_Å_of_the_defect_or_described_below,_by_their_numbers_in_this_cell,_xyz_in_Å": "H 162: 0.00 0.00 0.00; O 102: 0.34 0.92 -0.02; O 122: -0.82 -1.78 0.49; Zn 41: 0.75 -2.36 -0.41; Zn 42: 1.85 0.01 1.81; In 11: -0.95 1.82 1.60; In 2: 0.96 1.53 -1.93; O 103: -2.57 0.61 0.52; O 127: 0.64 -1.52 -2.20; O 104: 2.31 -1.43 0.45; In 29: -2.51 -1.22 -0.52; O 134: 0.07 0.47 2.84; O 151: -2.32 -0.39 -2.39; Ga 30: -0.76 -0.93 -3.18; O 109: -1.35 3.33 0.08; O 92: -0.28 0.90 -3.49; Zn 43: 3.42 -0.69 -0.96; Zn 50: -2.89 2.18 -0.52; O 99: 2.94 1.03 -1.95; O 126: 3.00 1.56 1.54; Zn 59: -1.00 -3.05 1.94", "nuclei": [{"nucleus": "²H of atom 162", "is": "a hydroxyl's H", "neighbours_(and_how_many_O_each_metal_has)": "nearest O at 0.979 and 2.02 Å; its O has In at 2.10 Å (4 O), In at 2.26 Å (6 O)", "C_Q_MHz": {"r²SCAN": 0.257, "LAK": 0.256, "HSE06": 0.258}, "η": {"r²SCAN": 0.05, "LAK": 0.05, "HSE06": 0.05}}, {"nucleus": "¹⁷O of atom 102", "is": "a hydroxyl's O", "neighbours_(and_how_many_O_each_metal_has)": "In at 2.10 Å (4 O), In at 2.26 Å (6 O); H at 0.979 Å", "from_the_defect_Å": 0.98, "in_the_perfect_film": "In at 2.06 Å (4 O), Zn at 2.10 Å (4 O), In at 2.19 Å (6 O), In at 2.32 Å (5 O)", "moved_from_there_Å": 0.83, "in_the_perfect_film_in_r²SCAN": {"C_Q_MHz": -3.12, "η": 0.83}, "C_Q_MHz": {"r²SCAN": 6.41, "LAK": 6.34, "HSE06": 6.57}, "η": {"r²SCAN": 0.88, "LAK": 0.99, "HSE06": 0.84}}, {"nucleus": "¹¹⁵In of atom 2", "is": "the most changed metal within 4 Å", "neighbours": "O at 2.03, 2.07, 2.09 and 2.10 Å; nearest metal Zn at 3.23 Å", "from_the_defect_Å": 2.64, "in_the_perfect_film": "O at 2.05, 2.06, 2.08 and 2.12 Å; nearest metal Zn at 3.17 Å", "moved_from_there_Å": 0.12, "in_the_perfect_film_in_r²SCAN": {"C_Q_MHz": 174, "η": 0.54}, "C_Q_MHz": {"r²SCAN": -142, "LAK": -143, "HSE06": -151}, "η": {"r²SCAN": 0.66, "LAK": 0.64, "HSE06": 0.64}}], "other_atoms_within_4_Å": {"columns": "the atom (and its neighbours), its distance from the defect in Å, C_Q in MHz in the perfect film in r²SCAN, the same here in r²SCAN, LAK and HSE06, and η here in r²SCAN", "rows": ["O 122 (InZn2) 2.02 4.52 3.84 3.56 4.02 0.69", "Zn 41 (4 O) 2.51 -13.7 -13.4 -13.6 -14.0 0.38", "Zn 42 (4 O) 2.59 16.6 20.2 20.9 20.8 0.13", "In 11 (6 O) 2.60 176 152 152 160 0.93", "O 103 (In2Zn2) 2.70 -2.00 2.28 2.11 2.37 0.74", "O 127 (InGaZn) 2.75 4.19 4.04 3.73 4.25 0.68", "O 104 (Zn4) 2.75 -2.85 -2.73 -2.63 -2.81 0.87", "In 29 (4 O) 2.84 195 186 184 -197 0.98", "O 134 (In2Zn2) 2.88 2.49 2.00 1.79 2.18 0.77", "O 151 (In2Ga) 3.36 5.04 5.06 4.71 5.35 0.44", "Ga 30 (4 O) 3.40 22.2 22.9 23.0 23.9 0.27", "O 109 (InZn3) 3.60 -2.81 -2.79 -2.63 -2.90 0.33", "O 92 (In2GaZn) 3.62 -2.65 -2.30 -2.13 -2.44 0.91", "Zn 43 (4 O) 3.62 18.4 19.4 19.8 19.9 0.45", "Zn 50 (4 O) 3.66 -21.0 -22.1 -22.3 -23.0 0.91", "O 99 (InZn3) 3.67 -3.51 -3.75 -3.55 -3.95 0.54", "O 126 (In2Zn, was In2Zn2) 3.71 3.48 4.86 4.56 5.08 0.26", "Zn 59 (4 O) 3.75 14.7 13.5 14.0 14.0 0.30"]}, "run_times": ["r²SCAN ground state, with core levels and field gradients, in VASP, 2 runs (162 to 163 atoms): 558 to 791 s each on 16 vCPUs (AMD EPYC).", "LAK ground state, with core levels and field gradients, in VASP (163 atoms): 493 s on 16 vCPUs (AMD EPYC).", "HSE06 ground state, with core levels and field gradients, in VASP (163 atoms): 3,264 s on 16 vCPUs (AMD EPYC)."]}